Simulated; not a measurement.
{"reaction": "MoCp2H2 → MoCpH2 + Cp", "what": "Loss of Cp from bis(cyclopentadienyl)dihydridomolybdenum as a radical, in the gas", "ligands": {"Cp": "cyclopentadienyl"}, "about": "Each species is calculated as one uncharged molecule in vacuum, in its lowest form found, whatever its form in a real solid, liquid or vapour. Molecules are chosen to fill series, and some have never been made.", "series": ["Loss of X from MoH2X2 as a radical, in the gas"], "method": {"program": "The DFT code, in Gaussian basis sets, with all electrons and scalar relativity (X2C).", "structures": "Shapes, conformers and spins were searched with the learned potential OrbMol-v2. The lowest few of each spin were then relaxed in PBE0-D3(BJ), which also gave the harmonic vibrations. That used x2c-TZVPPall on C and H, and the energies' basis on other atoms.", "energies": "Single points on those structures, each with a search for lower electronic states, in x2c-TZVPPall (quadruple zeta from K on) with added diffuse functions, and with no counterpoise correction. Open shells are unrestricted, and so is a singlet where that lowers it. Each species has the spin that is lowest in ωB97M-V, which is the main method. ωB97M(2) is a double hybrid. Its second-order term can fail badly for a partly filled d shell, above all in the first row.", "CCSD(T)": "On restricted Hartree–Fock orbitals, in x2c-TZVPPall, plus MP2's change on going to x2c-QZVPPall with added diffuse functions. Hf to Hg instead have cc-pwCVTZ-PP and cc-pwCVQZ-PP, with core potentials. The valence is correlated, with any shells just under it, and the rest is frozen. It isn't extrapolated to a complete basis.", "thermal_terms": "An ideal gas at 1 bar, of rigid rotors with PBE0-D3(BJ)'s unscaled harmonic vibrations. The entropy of modes under about 100 cm⁻¹ is damped by Grimme's formula. Only one conformer counts, so entropies and free energies of floppy molecules are rough. All the methods share these terms, and the spin–orbit shift.", "charges_and_bond_orders": "Intrinsic charges and spin populations come from the DFT code's own form of intrinsic atomic orbitals, and bond orders are Wiberg–Mayer indices in similar orbitals.", "spin_orbit_coupling": "Its shift is that of self-consistent two-component PBE0, in a triple-zeta basis with spin–orbit core potentials on heavy atoms. A light degenerate radical has its first-order lowering instead, and a free F, Cl or Br atom has its hydride's shift plus that lowering (an atom's from the DFT code's built-in PBE atom)."}, "check_against_measurements": "This reaction counts as unchecked, as the check had too few cases like it. On 30 measured transition metals' bond enthalpies (nearly all to F, Cl or methyl, and none of them to Zr or Hf), ωB97M-V is off by a mean of 18 kJ/mol (4.8%), and passes the marks that were set beforehand.", "check_of_the_search": "Of 139 random reactions that were searched again, with 2.5 times the effort and other random starts, 0 of 263 species and 2 of 32 saddles came out over 4 kJ/mol lower. The largest fall in a barrier was 41 kJ/mol (13%). The reaction enthalpies moved by a mean of 0.1 kJ/mol (0.04%). That leaves out 1 whose repeat hadn't ended.", "doubts": ["Some of these results are doubtful; see the notes after them."], "products_less_reactants": {"enthalpy_at_298_K_kJ_per_mol": {"ωB97M-V": 484.6, "PBE0-D3(BJ)": 483.1, "r²SCAN-D4": 470.8, "ωB97M(2)": 544.6, "CCSD(T)": 523.9}, "agreement": "The 5 values agree on its sign. They span 74 kJ/mol, or 15% of ωB97M-V's.", "its_parts_kJ_per_mol": {"ωB97M-V electronic energy": 510.0, "spin–orbit shift": -0.4, "PBE0-D3(BJ) zero-point energy": -34.4, "heating to 298 K": 9.5}, "PBE0-D3(BJ)_entropy_at_298_K_J_per_mol_K": 260, "ωB97M-V_Gibbs_energy_at_1_bar_kJ_per_mol": {"298 K": 407, "500 K": 355, "700 K": 303}, "D3(BJ)_dispersion's_part_of_PBE0's_value_kJ_per_mol": 20.3}, "the_broken_bond_in_PBE0-D3(BJ)": {"ligand": "Cp", "binds": "by 5 of its 5 possible donor atoms", "distances_Å": {"Mo–C": [2.227, 2.267, 2.267, 2.317, 2.317]}, "sum_of_those_bonds'_orders": 1.72, "ligand's_intrinsic_charge_e": -0.21, "ligand's_Bader_charge_e": -0.38, "electronic_energy_to_part_the_unrelaxed_fragments_kJ_per_mol": 594, "their_relaxation_afterwards_kJ_per_mol": {"the rest": -68, "the ligand": -18}}, "ceilings_on_the_rate": {"method": "A rough ceiling, as no path was searched: the equilibrium constant, times the rate at which the two products would rejoin if every collision of hard spheres 5 Å across did so, and at most kT/h. A barrier to rejoining, a change of spin or the need to line up makes the real rate lower, perhaps by powers of ten. It's the forward rate alone, in the high-pressure limit, so a small molecule at a reactor's pressure can be far slower, and a surface far faster. The rates aren't checked against measurements, and an error of 10 kJ/mol changes one 8-fold at 300 °C. The methods share their entropies, whose error can be tenfold too, and isn't in the spread.", "200 °C": {"log10_of_the_rate_per_s": {"PBE0-D3(BJ)": -30.0, "r²SCAN-D4": -28.7, "ωB97M(2)": -36.8, "CCSD(T)": -34.5}, "spread_across_methods_in_powers_of_ten": 8.1, "in_ωB97M-V": {"set_by": "the products' parting", "ΔH_kJ_per_mol": 487, "log10_of_the_prefactor_of_exp(−ΔH/RT)_per_s": 23.5}}, "300 °C": {"log10_of_the_rate_per_s": {"PBE0-D3(BJ)": -20.7, "r²SCAN-D4": -19.6, "ωB97M(2)": -26.3, "CCSD(T)": -24.4}, "spread_across_methods_in_powers_of_ten": 6.7, "in_ωB97M-V": {"set_by": "the products' parting", "ΔH_kJ_per_mol": 487, "log10_of_the_prefactor_of_exp(−ΔH/RT)_per_s": 23.5}}, "400 °C": {"log10_of_the_rate_per_s": {"PBE0-D3(BJ)": -14.2, "r²SCAN-D4": -13.3, "ωB97M(2)": -19.0, "CCSD(T)": -17.4}, "spread_across_methods_in_powers_of_ten": 5.7, "in_ωB97M-V": {"set_by": "the products' parting", "ΔH_kJ_per_mol": 486, "log10_of_the_prefactor_of_exp(−ΔH/RT)_per_s": 23.4}}}, "species": [{"species": "MoCp2H2", "name": "bis(cyclopentadienyl)dihydridomolybdenum", "formula": "C10H12Mo", "spin": "singlet", "spins_tried": ["singlet", "triplet"], "starts_relaxed": {"by the learned potential": 38, "by DFT, until clearly higher": 2}, "in_PBE0-D3(BJ)": {"bonds_to_the_centre": [{"ligand": "Cp", "count": 2, "binds": "by 5 of its 5 possible donor atoms", "distances_Å": {"Mo–C": [2.227, 2.267, 2.267, 2.317, 2.317]}, "sum_of_those_bonds'_orders": 1.72, "ligand's_intrinsic_charge_e": -0.21}, {"ligand": "H", "count": 2, "distances_Å": {"Mo–H": 1.675}, "bond_order": 0.76, "relaxed_force_constant_N_per_m": 215, "ligand's_intrinsic_charge_e": -0.12}], "angles_degrees": {"Cp–Mo–Cp": [153], "Cp–Mo–H": [100, 101], "H–Mo–H": [75]}, "centre's_charge_e": {"intrinsic": 0.64, "Bader": 1.28}, "dipole_moment_D": 1.26, "highest_filled_level_eV": -4.93, "orbital_gap_eV": 4.6, "zero_point_energy_kJ_per_mol": 487.4, "entropy_at_298_K_J_per_mol_K": 386, "strongest_harmonic_infrared_bands_[cm⁻¹,km/mol]": [[775, 93], [819, 45], [1035, 20], [1933, 33], [1954, 54]], "atoms_Å": "Mo 0.000 0.000 0.000; C -1.626 1.579 -0.051; C -1.575 0.971 1.240; C -0.318 1.282 1.842; C 0.394 2.089 0.920; C -0.402 2.270 -0.232; H -2.453 1.563 -0.741; H -2.366 0.399 1.697; H 0.013 1.003 2.828; H 1.384 2.489 1.068; H -0.120 2.830 -1.108; C -1.002 -1.951 0.388; C 0.339 -2.066 0.867; C 1.191 -1.969 -0.262; C 0.396 -1.791 -1.415; C -0.968 -1.774 -1.028; H -1.892 -2.018 0.992; H 0.650 -2.244 1.882; H 2.267 -2.012 -0.242; H 0.765 -1.675 -2.420; H -1.814 -1.693 -1.690; H 0.492 0.536 -1.509; H 1.643 0.276 0.162"}}, {"species": "MoCpH2", "name": "(cyclopentadienyl)dihydridomolybdenum", "formula": "C5H7Mo", "spin": "quartet", "⟨S²⟩_in_ωB97M-V": 3.77, "spins_tried": ["doublet", "quartet"], "electronic_energies_of_other_low_spins_over_this_one_kJ_per_mol": {"doublet": {"ωB97M-V": 19.5, "PBE0-D3(BJ)": 21.5, "r²SCAN-D4": 20.3, "ωB97M(2)": 4.2}}, "starts_relaxed": {"by the learned potential": 50, "by DFT, until clearly higher": 3}, "in_PBE0-D3(BJ)": {"bonds_to_the_centre": [{"ligand": "Cp", "count": 1, "binds": "by 5 of its 5 possible donor atoms", "distances_Å": {"Mo–C": [2.269, 2.352, 2.353, 2.408, 2.408]}, "sum_of_those_bonds'_orders": 1.38, "ligand's_intrinsic_charge_e": -0.26}, {"ligand": "H", "count": 2, "distances_Å": {"Mo–H": 1.74}, "bond_order": 0.78, "relaxed_force_constant_N_per_m": 174, "ligand's_intrinsic_charge_e": -0.31}], "angles_degrees": {"Cp–Mo–H": [127], "H–Mo–H": [94]}, "centre's_charge_e": {"intrinsic": 0.89, "Bader": 1.26}, "centre's_intrinsic_spin_population": 3.02, "dipole_moment_D": 3.63, "highest_filled_level_eV": -6.08, "orbital_gap_eV": 3.8, "zero_point_energy_kJ_per_mol": 247.6, "entropy_at_298_K_J_per_mol_K": 360, "strongest_harmonic_infrared_bands_[cm⁻¹,km/mol]": [[221, 132], [424, 32], [811, 94], [1758, 268], [1794, 464]], "atoms_Å": "Mo 0.000 0.000 0.000; C -1.008 -0.127 2.123; C -1.966 -0.642 1.233; C -1.437 -1.823 0.639; C -0.150 -2.041 1.159; C 0.140 -0.967 2.048; H -1.100 0.765 2.721; H -2.937 -0.216 1.032; H -1.940 -2.443 -0.089; H 0.518 -2.847 0.902; H 1.055 -0.838 2.606; H 0.452 1.677 0.106; H 1.381 -0.438 -0.964"}}, {"species": "Cp", "name": "cyclopentadienyl radical", "formula": "C5H5", "smiles": "[CH]1C=CC=C1", "spin": "doublet", "⟨S²⟩_in_ωB97M-V": 0.767}], "notes_on_the_results": {"doubts": ["ωB97M-V's reaction energy is 39 kJ/mol below CCSD(T)'s 549 (both electronic), so the main value is unsure.", "The reaction energy by ωB97M(2) lies 60 kJ/mol outside the range of ωB97M-V, PBE0-D3(BJ) and r²SCAN-D4. Either side may be wrong, as where one determinant describes a species badly.", "In ωB97M-V the doublet of MoCpH2 is only 20 kJ/mol higher, which is too little to be sure of its spin."]}, "run_times": ["search over shapes, conformers and spins, with the learned potential OrbMol-v2, 3 runs (10 to 23 atoms): 20 to 170 s each on 4 vCPUs (AMD EPYC).", "PBE0-D3(BJ) relaxations and vibrations, in the DFT code, 2 runs (13 to 23 atoms): 278 to 330 s each on 8 vCPUs (AMD EPYC).", "single points in four functionals, with PBE0's charges and bond orders, in the DFT code, 3 runs (13 to 23 atoms): 111 to 445 s each on 8 vCPUs (AMD EPYC).", "PBE0-D3(BJ) relaxations and vibrations, in the DFT code (10 atoms): 28 s on 4 vCPUs (AMD EPYC).", "single points in four functionals, with PBE0's charges and bond orders, in the DFT code (10 atoms): 54 s on 4 vCPUs (AMD EPYC).", "PBE0 single points without and with spin–orbit coupling, in the DFT code (23 atoms): 32 s on 8 vCPUs (Intel Xeon).", "CCSD(T) in a triple-zeta basis, and MP2 in a quadruple-zeta one, in the DFT code (23 atoms): 34 s on one H200.", "PBE0 single points without and with spin–orbit coupling, in the DFT code, 2 runs (10 to 13 atoms): 14 to 86 s each on 4 vCPUs (AMD EPYC).", "CCSD(T) in a triple-zeta basis, and MP2 in a quadruple-zeta one, in the DFT code (13 atoms): 407 s on 16 vCPUs (AMD EPYC).", "CCSD(T) in a triple-zeta basis, and MP2 in a quadruple-zeta one, in the DFT code (10 atoms): 66 s on 8 vCPUs (AMD EPYC).", "PBE0-D3(BJ) single points of the two unrelaxed fragments, in the DFT code (13 atoms): 19 s on 8 vCPUs (Intel Xeon)."]}